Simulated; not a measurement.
{"formula": "VO(PO4)", "space_group": "Cc", "property": "surface energy and band edges", "of": {"face": "(1 1 0)", "terminations": ["0.5 O (out of 2 O), with 3 O at 0.98 Å beneath it as cut", "1.5 O (out of 2 O), with V at 0.55 Å beneath it as cut"]}, "method": {"name": "r²SCAN on a slab", "program": "dft"}, "notes": ["The cut shares one plane's atoms unevenly between the two sides, and a face that ends in a whole plane can have very different values.", "The cut breaks 4.3 V–O (1.86 to 1.89 Å) and 1.4 P–O (1.52 Å) bonds per nm², for the two new faces together.", "The slab's two sides differ, so its energy and stress are their means, and any pair of numbers is in the order of the terminations.", "The slab is bare and stoichiometric. A learned potential (PET-OMat) chose its cut.", "The remaining notes are on the crystal's structure and ground state.", "In our tests on thirteen oxides of pentavalent V, the gap in r²SCAN was from 13% narrower than the measured one to 30% wider, and more often wider."], "caution": "Some of these results are doubtful; see the notes after them.", "values": {"mean_surface_energy_J_per_m2": null, "ionisation_energy_eV": null, "electron_affinity_eV": null}, "structure": {"cell": {"a": 7.241, "b": 6.946, "c": 7.253, "beta": 116.2}, "sites": [["V", "4a", 0, 0.2308, 0], ["P", "4a", 0.2084, 0.3753, 0.7094], ["O", "4a", 0.0482, 0.4936, 0.0433], ["O", "4a", 0.0989, 0.2445, 0.7983], ["O", "4a", 0.1932, 0.1548, 0.1932], ["O", "4a", 0.3059, 0.2461, 0.6056], ["O", "4a", 0.3739, 0.4956, 0.8789]], "relaxed_in": "r²SCAN", "starting_structure": "a calculated one from the Materials Project", "slab": {"atoms": 140, "thickness_A": 23.7, "surface_cell": {"a": 7.25, "b": 10.03, "gamma": 108.6}}}, "ground_state": {"method": "r²SCAN", "program": "dft", "energy_above_hull_meV_per_atom": 0, "magnetic_order": "none"}, "notes_on_the_results": {"notes": ["As cut, the slab has an electric field inside, from a polar cut or from charge that passes between its sides, and it wasn't relaxed. Another termination of this face needn't have one. Such a field tilts a slab's levels, and makes its energy depend on its thickness. So its figures are unreliable, and none is given as a value."], "on_the_method": {"known_error": "None applies, since it gives no value."}}, "run_times": {"this_property": ["The learned potential PET-OMat, first guess at the structure, which DFT may not use (14 atoms): 14 s on 4 vCPUs (Intel Xeon).", "The learned potential PET-OMat, screening and relaxations of candidate slabs, 6 runs (at most 128 atoms): from 2.6 min (1 face) to 9.0 min (12 faces) on 16 vCPUs, summing to 29 min.", "r²SCAN single point, 19 runs: from 9 s (28 atoms, 36 k-points) to 8.8 min (140 atoms, 48 k-points, cell with vacuum) on 16 vCPUs (AMD EPYC), summing to 40 min.", "r²SCAN single point, 7 runs: from 10 s (14 atoms, 60 k-points) to 34 s (42 atoms, 9 k-points, cell with vacuum) on 4 vCPUs (AMD EPYC), summing to 2.1 min.", "r²SCAN single point, 2 runs (14 atoms): 12 s (63 k-points) and 2.4 min (1,232 k-points) on 4 vCPUs (Intel Xeon).", "r²SCAN relaxation in a fixed cell, 2 runs (9 k-points, cell with vacuum): 27 s (42 atoms, 7 steps) and 46 s (70 atoms, 8 steps) on 16 vCPUs (AMD EPYC).", "r²SCAN single point with band energies (70 atoms, 9 k-points, bands at 20 k-points, cell with vacuum): 52 s on 16 vCPUs (AMD EPYC).", "r²SCAN single point with band energies, 2 runs (14 atoms, bands at 1 k-point): 7 s (45 k-points) and 11 s (75 k-points) on 4 vCPUs (AMD EPYC).", "HSE06 single point with band energies (14 atoms, 75 k-points, bands at 1 k-point): 15 s on 16 vCPUs (AMD EPYC).", "HSE06 single point (42 atoms, 4 k-points, cell with vacuum): 33 s on 16 vCPUs (AMD EPYC).", "Together these used 20 vCPU-hours.", "These runs were for 8 cuts of its faces together."]}}